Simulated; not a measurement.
{"formula": "PdAuGe2", "space_group": "P-3m1", "property": "electric field gradients and quadrupole couplings", "method": {"name": "r²SCAN", "program": "our DFT code", "known_error": "These runs use's own PAW data, which differ from the ground state's."}, "notes": ["The gradients are for atoms at rest. Vzz is the tensor's principal value of largest size. A coupling is the size of eQVzz/h, for the isotope's tabulated quadrupole moment Q (Stone, IAEA, INDC(NDS)-0833, 2021).", "Spin–orbit coupling is left out, which can move the gradients at and beside Au. In our tests it moved some heavy elements' by next to nothing, and Bi's in Bi₂Se₃ by over half."], "caution": "Some of these results are doubtful; see the notes after them.", "values": {"sites": {"Pd": {"Vzz_1e21_V_per_m2": -4.43, "asymmetry": 0.0, "isotope": "105Pd", "quadrupole_coupling_size_MHz": 70.7, "highest_NQR_line_MHz": 21.2}, "Au": {"Vzz_1e21_V_per_m2": -14.8, "asymmetry": 0.0, "Vzz_axis": "along c (towards a neighbouring Pd)", "isotope": "197Au", "quadrupole_coupling_size_MHz": 196, "highest_NQR_line_MHz": 98.0}, "Ge": {"Vzz_1e21_V_per_m2": 0.32, "asymmetry": 0.0, "isotope": "73Ge", "quadrupole_coupling_size_MHz": 1.5, "highest_NQR_line_MHz": 0.25}}}, "structure": {"cell": {"a": 3.85, "c": 5.62}, "sites": [["Pd", "1a", 0, 0, 0], ["Au", "1b", 0, 0, 0.5], ["Ge", "2d", "1/3", "2/3", 0.2348]], "relaxed_in": "r²SCAN", "starting_structure": "a guess, made by putting other elements into another crystal's structure, and relaxing or resizing it with learned potentials"}, "ground_state": {"method": "r²SCAN", "program": "our DFT code", "energy_above_hull_meV_per_atom": 93, "magnetic_order": "none"}, "notes_on_the_results": {"notes": ["By Löwdin's projections in our DFT code, Au's d orbitals hold 9.52 electrons, and dxy + dx²−y² − (dxz + dyz)/2 − dz² is +0.01, with z along the axis of Vzz. These counts move charge from anions to cations, so they compare only between sites with like neighbours, and to about 0.03 electron. A positive imbalance makes Vzz more positive, but uneven p orbitals, which aren't counted, often outweigh it.", "The gradient at Pd is what is left of large parts that cancel. In our repeats of gradients over 0.3 × 10²¹ V/m² that passed our other checks, our DFT code's and VASP's sizes differed by over a quarter at 3 of 36 sites of Pd.", "The gradient at Au is less sure than the known error says. Those of linear gold(I) were 11 to 38% too small, and those of square-planar gold(III) up to 1.9 mm/s off, most of all where the measured one is near zero.", "At Pd and Ge, a coarser mesh of k-points may change the gradient by up to a quarter, or by 0.04 × 10²¹ V/m² where it is small."]}, "run_times": {"this_property": ["Our DFT code, r²SCAN single point with electric field gradients (4 atoms, 16,820 k-points): 2.4 min on 4 vCPUs (Intel Xeon).", "Our DFT code, r²SCAN single point with electric field gradients on a coarser k-mesh as a check (4 atoms, 6,480 k-points): 30 s on 4 vCPUs (Intel Xeon).", "Our DFT code, r²SCAN single point (4 atoms, 3,468 k-points): 19 s on 4 vCPUs (AMD EPYC).", "Together these used 13 vCPU-minutes."]}}